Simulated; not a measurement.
{"series": "Selective deposition: each inhibitor on bare Rh(111)", "what_changes": "the inhibitor", "about": "These values are gathered from the members' own records, and the series may have further members that aren't given here. A pair of members is compared in the methods that have both. The methods disagree on it if two put it in opposite orders, each by more than any stated margin, and it's otherwise too close to tell if one is within that margin. Signs are counted likewise. A percentage is null where the mean size is within the margin. Agreement between methods doesn't show that they're right.", "quantities": [{"quantity": "the whole molecule's adsorption energy, in eV", "methods_and_checks": ["Plane-wave PAW DFT on slabs in the DFT code. Learned potentials proposed the structures, r²SCAN+rVV10 converged them, and any other method is a single point on those. Energies have no zero-point terms. The fastest of the searched reactions is taken for each member, by transition-state theory at 250 °C and 10 Pa, so its sort can change along the series. No rate can exceed the gas's collisions with a site. A star marks what is bound to the surface, and an amorphous face is one small patch, whose sites may not be typical. A product can fall back until its by-product leaves, or until a further step uses it up, which is assumed to take a second. An H atom that splits off an arriving molecule on a metal is assumed not to return. This method's transition states missed our check against measurements: r²SCAN+rVV10 put 18 of 19, mostly of small molecules on silicon and metals, lower against the gas than experiments do, and was off by 0.38 eV on average (76% of their mean size, or 3.7 decades in a rate at 250 °C), and rev-vdW-DF2 by 0.30 eV (59%). A second check judged r²SCAN+rVV10's mean errors by pass marks that we fixed beforehand. Its measurements are mostly of small molecules, and its desorptions mostly of weakly bound ones, near 200 K. The 55 free-energy barriers to desorption from metals were 22% off, mostly too high, which passes, but is no better than guessing one value for all (rev-vdW-DF2 was 30% off, mostly too low, and misses). Without Au and Ag r²SCAN+rVV10's error is 32%, which would miss. The 31 on bare oxides and graphite were 18% off, which passes (rev-vdW-DF2 was 29% off, and misses). The 20 prefactors of desorption were 1.5 decades off, mostly too high, which only just passes, but is no better than guessing one value for all. The 16 free-energy barriers to a first reaction on metals were 26% off, mostly too low, which misses (rev-vdW-DF2 was 26% off, mostly too low, and misses). The 14 free-energy barriers to a layer's decomposition on metals were 51% off, mostly too high, which misses, and is no better than guessing one value for all (rev-vdW-DF2 was 50% off, and misses). The worst was four times too high, in a perfect layer that left its fragments no free site, and 3 more layers gave no value. The 10 chances that a precursor reacts at a collision were 4.2 decades off, too high in 8, which misses, and is no better than guessing one value for all (rev-vdW-DF2 was 4.0 decades off, too high in 8, and misses). About half of those references are our estimates from the dose that saturates a face, whereas the calculation is for its best site. The 12 chances that H₂ or CH₄ reacts at a collision with a metal were 1.6 decades off, too high in 12, which passes (rev-vdW-DF2 was 1.0 decades off, too high in 10, and passes). The 43 full layers' densities were 27% off, which misses. On metals the outcome was right for 42 of 43 molecules that react on heating, and 18 of 27 that leave whole, which misses. Another 5 of its slowest cases hadn't ended. No rate was checked for a precursor of Mo, Ru or Hf, on a native oxide, or for any precursor on a layer. These are calculated steps on ideal slabs, and no forecast of whether or where a film grows, even where the methods agree. A rule that we built on such steps called 22 of 50 published cases of selective deposition rightly (44%), where always saying “no selectivity” gets 25."], "members": [{"member": "BuSH [butanethiol]", "r²SCAN+rVV10": -1.96, "rev-vdW-DF2": -1.65, "optB88-vdW": -1.62}, {"member": "SiMe₃(NMe₂) [(dimethylamino)trimethylsilane]", "r²SCAN+rVV10": -1.53, "rev-vdW-DF2": -1.17, "optB88-vdW": -1.26}, {"member": "aniline", "r²SCAN+rVV10": -3.25, "rev-vdW-DF2": -2.84, "optB88-vdW": -2.62}], "agreement": {"margin": 0.03, "all methods": {"on_each_member's_sign": {"agree": 3, "disagree": 0}, "on_each_pair's_order": {"agree": 3, "disagree": 0}}, "rev-vdW-DF2 against r²SCAN+rVV10": {"on_each_member's_sign": {"agree": 3, "disagree": 0}, "on_each_pair's_order": {"agree": 3, "disagree": 0}, "mean_difference": 0.36, "mean_absolute_difference_as_percent_of_the_mean_size": 16.0, "mean_absolute_difference_in_changes_between_members_as_percent_of_their_mean_size": 5.8}, "optB88-vdW against r²SCAN+rVV10": {"on_each_member's_sign": {"agree": 3, "disagree": 0}, "on_each_pair's_order": {"agree": 3, "disagree": 0}, "mean_difference": 0.413, "mean_absolute_difference_as_percent_of_the_mean_size": 18.4, "mean_absolute_difference_in_changes_between_members_as_percent_of_their_mean_size": 20.9}}}, {"quantity": "the energy of the fastest reaction's top, from the reactants, in eV", "methods_and_checks": ["Plane-wave PAW DFT on slabs in the DFT code. Learned potentials proposed the structures, r²SCAN+rVV10 converged them, and any other method is a single point on those. Energies have no zero-point terms. The fastest of the searched reactions is taken for each member, by transition-state theory at 250 °C and 10 Pa, so its sort can change along the series. No rate can exceed the gas's collisions with a site. A star marks what is bound to the surface, and an amorphous face is one small patch, whose sites may not be typical. A product can fall back until its by-product leaves, or until a further step uses it up, which is assumed to take a second. An H atom that splits off an arriving molecule on a metal is assumed not to return. This method's transition states missed our check against measurements: r²SCAN+rVV10 put 18 of 19, mostly of small molecules on silicon and metals, lower against the gas than experiments do, and was off by 0.38 eV on average (76% of their mean size, or 3.7 decades in a rate at 250 °C), and rev-vdW-DF2 by 0.30 eV (59%). A second check judged r²SCAN+rVV10's mean errors by pass marks that we fixed beforehand. Its measurements are mostly of small molecules, and its desorptions mostly of weakly bound ones, near 200 K. The 55 free-energy barriers to desorption from metals were 22% off, mostly too high, which passes, but is no better than guessing one value for all (rev-vdW-DF2 was 30% off, mostly too low, and misses). Without Au and Ag r²SCAN+rVV10's error is 32%, which would miss. The 31 on bare oxides and graphite were 18% off, which passes (rev-vdW-DF2 was 29% off, and misses). The 20 prefactors of desorption were 1.5 decades off, mostly too high, which only just passes, but is no better than guessing one value for all. The 16 free-energy barriers to a first reaction on metals were 26% off, mostly too low, which misses (rev-vdW-DF2 was 26% off, mostly too low, and misses). The 14 free-energy barriers to a layer's decomposition on metals were 51% off, mostly too high, which misses, and is no better than guessing one value for all (rev-vdW-DF2 was 50% off, and misses). The worst was four times too high, in a perfect layer that left its fragments no free site, and 3 more layers gave no value. The 10 chances that a precursor reacts at a collision were 4.2 decades off, too high in 8, which misses, and is no better than guessing one value for all (rev-vdW-DF2 was 4.0 decades off, too high in 8, and misses). About half of those references are our estimates from the dose that saturates a face, whereas the calculation is for its best site. The 12 chances that H₂ or CH₄ reacts at a collision with a metal were 1.6 decades off, too high in 12, which passes (rev-vdW-DF2 was 1.0 decades off, too high in 10, and passes). The 43 full layers' densities were 27% off, which misses. On metals the outcome was right for 42 of 43 molecules that react on heating, and 18 of 27 that leave whole, which misses. Another 5 of its slowest cases hadn't ended. No rate was checked for a precursor of Mo, Ru or Hf, on a native oxide, or for any precursor on a layer. These are calculated steps on ideal slabs, and no forecast of whether or where a film grows, even where the methods agree. A rule that we built on such steps called 22 of 50 published cases of selective deposition rightly (44%), where always saying “no selectivity” gets 25."], "members": [{"member": "BuSH [butanethiol]", "note": "BuSH → SBu* + H*, by S–H scission.", "r²SCAN+rVV10": -1.78, "rev-vdW-DF2": -1.48, "optB88-vdW": -1.46}, {"member": "SiMe₃(NMe₂) [(dimethylamino)trimethylsilane]", "note": "SiMe₃(NMe₂) → C₅H₁₄NSi* + H*, by C–H scission.", "r²SCAN+rVV10": -1.15, "rev-vdW-DF2": -0.77, "optB88-vdW": -0.74}, {"member": "aniline", "note": "aniline → NHPh* + H*, by N–H scission.", "r²SCAN+rVV10": -2.18, "rev-vdW-DF2": -1.77, "optB88-vdW": -1.51}], "agreement": {"margin": 0.03, "all methods": {"on_each_member's_sign": {"agree": 3, "disagree": 0}, "on_each_pair's_order": {"agree": 3, "disagree": 0}}, "rev-vdW-DF2 against r²SCAN+rVV10": {"on_each_member's_sign": {"agree": 3, "disagree": 0}, "on_each_pair's_order": {"agree": 3, "disagree": 0}, "mean_difference": 0.363, "mean_absolute_difference_as_percent_of_the_mean_size": 21.3, "mean_absolute_difference_in_changes_between_members_as_percent_of_their_mean_size": 10.7}, "optB88-vdW against r²SCAN+rVV10": {"on_each_member's_sign": {"agree": 3, "disagree": 0}, "on_each_pair's_order": {"agree": 3, "disagree": 0}, "mean_difference": 0.467, "mean_absolute_difference_as_percent_of_the_mean_size": 27.4, "mean_absolute_difference_in_changes_between_members_as_percent_of_their_mean_size": 34.0}}}, {"quantity": "the fastest reaction's barrier from the bound molecule, in eV", "methods_and_checks": ["Plane-wave PAW DFT on slabs in the DFT code. Learned potentials proposed the structures, r²SCAN+rVV10 converged them, and any other method is a single point on those. Energies have no zero-point terms. The fastest of the searched reactions is taken for each member, by transition-state theory at 250 °C and 10 Pa, so its sort can change along the series. No rate can exceed the gas's collisions with a site. A star marks what is bound to the surface, and an amorphous face is one small patch, whose sites may not be typical. A product can fall back until its by-product leaves, or until a further step uses it up, which is assumed to take a second. An H atom that splits off an arriving molecule on a metal is assumed not to return. This method's transition states missed our check against measurements: r²SCAN+rVV10 put 18 of 19, mostly of small molecules on silicon and metals, lower against the gas than experiments do, and was off by 0.38 eV on average (76% of their mean size, or 3.7 decades in a rate at 250 °C), and rev-vdW-DF2 by 0.30 eV (59%). A second check judged r²SCAN+rVV10's mean errors by pass marks that we fixed beforehand. Its measurements are mostly of small molecules, and its desorptions mostly of weakly bound ones, near 200 K. The 55 free-energy barriers to desorption from metals were 22% off, mostly too high, which passes, but is no better than guessing one value for all (rev-vdW-DF2 was 30% off, mostly too low, and misses). Without Au and Ag r²SCAN+rVV10's error is 32%, which would miss. The 31 on bare oxides and graphite were 18% off, which passes (rev-vdW-DF2 was 29% off, and misses). The 20 prefactors of desorption were 1.5 decades off, mostly too high, which only just passes, but is no better than guessing one value for all. The 16 free-energy barriers to a first reaction on metals were 26% off, mostly too low, which misses (rev-vdW-DF2 was 26% off, mostly too low, and misses). The 14 free-energy barriers to a layer's decomposition on metals were 51% off, mostly too high, which misses, and is no better than guessing one value for all (rev-vdW-DF2 was 50% off, and misses). The worst was four times too high, in a perfect layer that left its fragments no free site, and 3 more layers gave no value. The 10 chances that a precursor reacts at a collision were 4.2 decades off, too high in 8, which misses, and is no better than guessing one value for all (rev-vdW-DF2 was 4.0 decades off, too high in 8, and misses). About half of those references are our estimates from the dose that saturates a face, whereas the calculation is for its best site. The 12 chances that H₂ or CH₄ reacts at a collision with a metal were 1.6 decades off, too high in 12, which passes (rev-vdW-DF2 was 1.0 decades off, too high in 10, and passes). The 43 full layers' densities were 27% off, which misses. On metals the outcome was right for 42 of 43 molecules that react on heating, and 18 of 27 that leave whole, which misses. Another 5 of its slowest cases hadn't ended. No rate was checked for a precursor of Mo, Ru or Hf, on a native oxide, or for any precursor on a layer. These are calculated steps on ideal slabs, and no forecast of whether or where a film grows, even where the methods agree. A rule that we built on such steps called 22 of 50 published cases of selective deposition rightly (44%), where always saying “no selectivity” gets 25."], "members": [{"member": "BuSH [butanethiol]", "note": "BuSH → SBu* + H*, by S–H scission.", "r²SCAN+rVV10": 0.18, "rev-vdW-DF2": 0.17, "optB88-vdW": 0.16}, {"member": "SiMe₃(NMe₂) [(dimethylamino)trimethylsilane]", "note": "SiMe₃(NMe₂) → C₅H₁₄NSi* + H*, by C–H scission.", "r²SCAN+rVV10": 0.38, "rev-vdW-DF2": 0.41, "optB88-vdW": 0.52}, {"member": "aniline", "note": "aniline → NHPh* + H*, by N–H scission.", "r²SCAN+rVV10": 1.07, "rev-vdW-DF2": 1.07, "optB88-vdW": 1.11}], "agreement": {"margin": 0.03, "all methods": {"on_each_member's_sign": {"agree": 3, "disagree": 0}, "on_each_pair's_order": {"agree": 3, "disagree": 0}}, "rev-vdW-DF2 against r²SCAN+rVV10": {"on_each_member's_sign": {"agree": 3, "disagree": 0}, "on_each_pair's_order": {"agree": 3, "disagree": 0}, "mean_difference": 0.00667, "mean_absolute_difference_as_percent_of_the_mean_size": 2.5, "mean_absolute_difference_in_changes_between_members_as_percent_of_their_mean_size": 4.5}, "optB88-vdW against r²SCAN+rVV10": {"on_each_member's_sign": {"agree": 3, "disagree": 0}, "on_each_pair's_order": {"agree": 3, "disagree": 0}, "mean_difference": 0.0533, "mean_absolute_difference_as_percent_of_the_mean_size": 12.3, "mean_absolute_difference_in_changes_between_members_as_percent_of_their_mean_size": 18.0}}}, {"quantity": "the fastest reaction's effective free-energy barrier G at 250 °C and 10 Pa, in eV, such that its rate for a site is (kT/h) exp(−G/kT)", "methods_and_checks": ["Plane-wave PAW DFT on slabs in the DFT code. Learned potentials proposed the structures, r²SCAN+rVV10 converged them, and any other method is a single point on those. Energies have no zero-point terms. The fastest of the searched reactions is taken for each member, by transition-state theory at 250 °C and 10 Pa, so its sort can change along the series. No rate can exceed the gas's collisions with a site. A star marks what is bound to the surface, and an amorphous face is one small patch, whose sites may not be typical. A product can fall back until its by-product leaves, or until a further step uses it up, which is assumed to take a second. An H atom that splits off an arriving molecule on a metal is assumed not to return. This method's transition states missed our check against measurements: r²SCAN+rVV10 put 18 of 19, mostly of small molecules on silicon and metals, lower against the gas than experiments do, and was off by 0.38 eV on average (76% of their mean size, or 3.7 decades in a rate at 250 °C), and rev-vdW-DF2 by 0.30 eV (59%). A second check judged r²SCAN+rVV10's mean errors by pass marks that we fixed beforehand. Its measurements are mostly of small molecules, and its desorptions mostly of weakly bound ones, near 200 K. The 55 free-energy barriers to desorption from metals were 22% off, mostly too high, which passes, but is no better than guessing one value for all (rev-vdW-DF2 was 30% off, mostly too low, and misses). Without Au and Ag r²SCAN+rVV10's error is 32%, which would miss. The 31 on bare oxides and graphite were 18% off, which passes (rev-vdW-DF2 was 29% off, and misses). The 20 prefactors of desorption were 1.5 decades off, mostly too high, which only just passes, but is no better than guessing one value for all. The 16 free-energy barriers to a first reaction on metals were 26% off, mostly too low, which misses (rev-vdW-DF2 was 26% off, mostly too low, and misses). The 14 free-energy barriers to a layer's decomposition on metals were 51% off, mostly too high, which misses, and is no better than guessing one value for all (rev-vdW-DF2 was 50% off, and misses). The worst was four times too high, in a perfect layer that left its fragments no free site, and 3 more layers gave no value. The 10 chances that a precursor reacts at a collision were 4.2 decades off, too high in 8, which misses, and is no better than guessing one value for all (rev-vdW-DF2 was 4.0 decades off, too high in 8, and misses). About half of those references are our estimates from the dose that saturates a face, whereas the calculation is for its best site. The 12 chances that H₂ or CH₄ reacts at a collision with a metal were 1.6 decades off, too high in 12, which passes (rev-vdW-DF2 was 1.0 decades off, too high in 10, and passes). The 43 full layers' densities were 27% off, which misses. On metals the outcome was right for 42 of 43 molecules that react on heating, and 18 of 27 that leave whole, which misses. Another 5 of its slowest cases hadn't ended. No rate was checked for a precursor of Mo, Ru or Hf, on a native oxide, or for any precursor on a layer. These are calculated steps on ideal slabs, and no forecast of whether or where a film grows, even where the methods agree. A rule that we built on such steps called 22 of 50 published cases of selective deposition rightly (44%), where always saying “no selectivity” gets 25."], "members": [{"member": "BuSH [butanethiol]", "note": "BuSH → SBu* + H*, by S–H scission. In r²SCAN+rVV10 that rate is 10^4.4 s⁻¹. Even unreacted, the molecule stays bound for over a second.", "r²SCAN+rVV10": 0.9, "rev-vdW-DF2": 0.9, "optB88-vdW": 0.9}, {"member": "SiMe₃(NMe₂) [(dimethylamino)trimethylsilane]", "note": "SiMe₃(NMe₂) → C₅H₁₄NSi* + H*, by C–H scission. In r²SCAN+rVV10 that rate is 10^4.3 s⁻¹.", "r²SCAN+rVV10": 0.9, "rev-vdW-DF2": 0.91, "optB88-vdW": 0.91}, {"member": "aniline", "note": "aniline → NHPh* + H*, by N–H scission. In r²SCAN+rVV10 that rate is 10^4.3 s⁻¹. By r²SCAN+rVV10 at 250 °C its H could return within a second, so its rate holds only if that H is carried off. Even unreacted, the molecule stays bound for over a second.", "r²SCAN+rVV10": 0.91, "rev-vdW-DF2": 0.91, "optB88-vdW": 0.92}], "agreement": {"margin": 0.05, "all methods": {"on_each_member's_sign": {"agree": 3, "disagree": 0}, "on_each_pair's_order": {"agree": 0, "disagree": 0, "too_close_to_tell": 3}}, "rev-vdW-DF2 against r²SCAN+rVV10": {"on_each_member's_sign": {"agree": 3, "disagree": 0}, "on_each_pair's_order": {"agree": 0, "disagree": 0, "too_close_to_tell": 3}, "mean_difference": 0.00333, "mean_absolute_difference_as_percent_of_the_mean_size": 0.4, "mean_absolute_difference_in_changes_between_members_as_percent_of_their_mean_size": null}, "optB88-vdW against r²SCAN+rVV10": {"on_each_member's_sign": {"agree": 3, "disagree": 0}, "on_each_pair's_order": {"agree": 0, "disagree": 0, "too_close_to_tell": 3}, "mean_difference": 0.00667, "mean_absolute_difference_as_percent_of_the_mean_size": 0.7, "mean_absolute_difference_in_changes_between_members_as_percent_of_their_mean_size": null}}}]}